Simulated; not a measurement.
{"subject": "a clean grain boundary", "material": "ZrO2 (monoclinic)", "boundary": "(-101) twin boundary", "method": "Plane-wave PAW DFT in our DFT code, at 0 K, without vibrations or spin–orbit coupling. The cell is a periodic bicrystal of 96 atoms, with two equivalent boundaries about 16 Å apart. r²SCAN relaxed its atoms (to 0.01 eV/Å, from a shaken start in place of the program's test for saddles) and its third vector, with the other two held at r²SCAN's bulk lattice. The boundary's energy is the bicrystal's excess over the perfect crystal, on the same k-points in the plane. The work of separation is the energy to part one boundary into two faces in 2 times its repeat, so it has no plastic work and no larger reconstruction. The faces are as the cut leaves them, and may keep part of the boundary. r²SCAN relaxed the faces on a coarser mesh, and their energy is on one as fine as the bicrystal's. The values in HSE06 and PBEsol are single points on r²SCAN's structures, scaled evenly to each method's own bulk volume. The bicrystal's mesh has 12 k-points (8 in HSE06), a Gaussian smearing of 0.01 eV is extrapolated to none, and the smooth cutoff's middle is 540 eV in r²SCAN, 510 eV in HSE06 and 510 eV in PBEsol. The search for lower electronic states was on for these energies.", "search": "Potentials only proposed the structures. 4,033 trials, many with annealing, varied the grains' slide and the boundary's number of atoms, in repeats of up to 2 coincidence cells, at the crystal's own composition. Most ran on the learned potential NEP89, and the learned potential PET-MAD ranked the best. The first two searches, which were independent, ended on the same energy. No other form came close on the potential, and r²SCAN relaxed this one. The cut is the weakest that the potential found among 84 flat and wavy ones.", "lab_check": "Too few measurements could be compared to pass or fail our energies of oxides' boundaries. The mean error of r²SCAN was 0.83 J/m² for 2 loosely measured polycrystals, MgO and Al₂O₃ (45% of their size). Two or three ordered boundaries stood for each.", "our_tests": "These are of samples from all our crystals. Of 62 boundaries searched again, about three times as long and from other seeds, 4 fell by 3 to 5% in energy and no other by over 1%. In 30, grains 1.7 times as thick changed the energy by 1.3% on average (at most 6.5%), and the excess volume by 0.03 Å (10% of its mean). Relaxing 13 again, with no symmetry and the program's own tolerances and test for saddles, left 12 within 0.5%, while one grain of the other transformed. On six, VASP's r²SCAN was within 3% of our DFT code's in the work of separation, and in the energy within 4%, or 0.003 J/m² for a twin of 0.02.", "doubts": ["Its work of separation is an upper bound, as a larger repeat or a further search may find a weaker cut."], "geometry": {"relation": "The upper grain is the lower one turned by 180° about the boundary's normal.", "disorientation_deg": 180, "lower_grain's_directions": {"x": "[010]", "y": "[-10-1]"}, "r²SCAN_lattice_constants_A": [5.153, 5.225, 5.33], "r²SCAN_beta_deg": 99.4, "space_group": "P2₁/c", "in_series": ["twins by 180° about the boundary's normal"]}, "boundary_energy_J_m2": {"r²SCAN": 0.672, "HSE06": 0.682, "PBEsol": 0.642}, "work_of_separation_J_m2": {"r²SCAN": 2.18, "HSE06": 1.93, "PBEsol": 2.02}, "agreement": "The methods agree on the sign of the boundary's energy, and span 6% of r²SCAN's value. The methods agree on the sign of the work of separation, and span 11% of r²SCAN's value.", "r²SCAN_plain_faces": {"about": "r²SCAN relaxed the perfect crystal's slab, 14 Å thick or more and in its smallest repeat, at the flat cut on this plane that the potential found weakest. Where the grains' planes differ, it's the mean of their two slabs. Those faces may be polar, and then lie far above the reconstructed ones that a real crystal would have. The work to those faces is the work of that cleaving less the boundary's energy.", "work_of_cleaving_the_perfect_crystal_J_m2": 2.97, "work_of_separation_to_those_faces_J_m2": 2.3}, "r²SCAN_form": {"about": "A bond joins unlike atoms within 2.83 Å, so any between like atoms go uncounted. An atom is disturbed if its nearest shells, of twelve or more atoms, lie, as a root mean square, over a tenth of the shortest bond from their places in either grain. A hole's radius is the distance from its middle to the nearest nucleus. Counts are for one boundary.", "excess_volume_A3_per_A2": 0.06, "repeat_in_coincidence_cells": 1, "repeat's_area_A2": 35.4, "the_boundary's_plane_is": "no mirror or glide plane", "disturbed_atoms_per_nm2": 45.2, "net_bonds_missing_per_nm2": 0.0, "bonds_cut_in_separation_per_nm2": 16.9, "shortest_distances_A": {"bicrystal": {"O–O": 2.51, "O–Zr": 2.05, "Zr–Zr": 3.32}, "bulk": {"O–O": 2.55, "O–Zr": 2.05, "Zr–Zr": 3.35}}, "roomiest_hole's_radius_A": {"bicrystal": 2.24, "bulk": 2.04}}, "r²SCAN_sites": {"about": "The 12 most disturbed of the boundary's unlike sites, and then the bulk's. The bulk's charges and moments are each element's mean.", "columns": ["element", "height_over_the_boundary_A", "in_each_repeat", "bonds", "shortest_bond_A", "mean_bond_A", "voronoi_volume_A3", "bader_charge_e"], "rows": [["O", 0.54, 2, 3, 2.07, 2.11, 12.7, -1.32], ["O", 0.31, 2, 4, 2.2, 2.25, 13.3, -1.38], ["O", 1.26, 2, 3, 2.05, 2.09, 13.3, -1.31], ["Zr", 0.28, 2, 7, 2.05, 2.16, 9.4, 2.67], ["O", 2.09, 2, 4, 2.14, 2.21, 12.6, -1.37], ["O", 2.83, 2, 3, 2.06, 2.09, 13.5, -1.31], ["O", 1.91, 2, 4, 2.16, 2.21, 12.6, -1.37], ["Zr", 2.27, 2, 7, 2.1, 2.17, 9.6, 2.69], ["Zr", 1.69, 2, 7, 2.1, 2.18, 9.8, 2.69], ["O", 3.23, 2, 3, 2.06, 2.11, 13.2, -1.31], ["O", 4.82, 2, 3, 2.05, 2.09, 13.6, -1.32], ["O", 5.21, 2, 3, 2.05, 2.09, 13.4, -1.31], ["Zr", "bulk", null, 7, 2.05, 2.16, 9.4, 2.69], ["O", "bulk", null, 4, 2.15, 2.21, 12.5, -1.34], ["O", "bulk", null, 3, 2.05, 2.09, 13.5, -1.34]]}, "band_edges_eV": {"about": "The bicrystal's levels are of its sampled k-points alone, which can miss their extremes by tenths of an eV, and a level within about 0.05 eV of an edge can't be told from it. The grains' edges are the perfect crystal's, aligned by the potentials at the atoms in their middles, and where the grains differ, the edge nearer to midgap is taken, and their offset alone narrows the cell's gap. A level beyond its edge, or a gap wider than the crystal's, comes from that sampling or the thin grains, and means only that no level was found in the gap there.", "r²SCAN": {"gap": 4.01, "the_perfect_crystal's_gap": 4.15, "highest_filled_level_over_the_valence_edge": 0.09, "lowest_empty_level_over_the_conduction_edge": -0.05}, "HSE06": {"gap": 5.12, "the_perfect_crystal's_gap": 5.24, "highest_filled_level_over_the_valence_edge": 0.08, "lowest_empty_level_over_the_conduction_edge": -0.03}, "PBEsol": {"gap": 3.52, "the_perfect_crystal's_gap": 3.59, "highest_filled_level_over_the_valence_edge": 0.07, "lowest_empty_level_over_the_conduction_edge": 0.01}}, "r²SCAN_structure": {"about": "The relaxed bicrystal, in Cartesian Å. One boundary lies at z = 16.05, and the other at about 0.", "cell": [[5.225, 0.0, 0.0], [0.0, 6.782, 0.0], [-0.032, 0.0, 32.096]], "atoms": ["Zr 0.21 1.98 0.28", "O 1.36 0.03 0.31", "O 1.06 3.95 0.54", "O 3.67 5.52 1.26", "Zr 2.80 3.66 1.69", "O 3.89 1.72 1.91", "O 1.33 1.97 2.09", "Zr 2.46 0.13 2.27", "O 1.69 5.04 2.83", "O 4.27 3.83 3.23", "Zr 5.01 1.91 3.76", "O 3.95 6.70 3.88", "O 1.29 0.37 4.12", "Zr 0.22 5.16 4.27", "O 0.97 3.23 4.82", "O 3.56 2.07 5.21", "Zr 2.83 0.13 5.75", "O 3.89 4.92 5.91", "O 1.34 5.39 6.12", "Zr 2.40 3.40 6.28", "O 1.69 1.45 6.86", "O 4.30 0.31 7.18", "Zr 5.01 5.15 7.76", "O 3.95 3.15 7.92", "O 1.27 3.63 8.12", "Zr 0.22 1.63 8.29", "O 0.93 6.47 8.87", "O 3.54 5.33 9.19", "Zr 2.82 3.38 9.76", "O 3.89 1.39 9.92", "O 1.34 1.86 10.14", "Zr 2.40 6.65 10.30", "O 1.66 4.71 10.84", "O 4.25 3.56 11.23", "Zr 5.01 1.62 11.78", "O 3.94 6.41 11.93", "O 1.27 0.08 12.17", "Zr 0.22 4.87 12.29", "O 0.96 2.95 12.82", "O 3.53 1.75 13.22", "Zr 2.77 6.65 13.78", "O 3.89 4.81 13.95", "O 1.33 5.06 14.13", "Zr 2.42 3.12 14.36", "O 1.55 1.26 14.79", "O 4.16 2.83 15.51", "O 3.86 6.75 15.74", "Zr 5.01 4.80 15.77", "Zr 0.20 1.41 16.32", "O 1.35 3.36 16.36", "O 1.05 6.22 16.58", "O 3.66 4.65 17.31", "Zr 2.78 6.51 17.74", "O 3.88 1.67 17.96", "O 1.32 1.42 18.14", "Zr 2.44 3.26 18.31", "O 1.68 5.14 18.88", "O 4.25 6.34 19.28", "Zr 4.99 1.48 19.81", "O 3.93 3.47 19.93", "O 1.27 3.02 20.17", "Zr 0.20 5.01 20.32", "O 0.96 0.17 20.87", "O 3.54 1.32 21.25", "Zr 2.81 3.26 21.80", "O 3.87 5.25 21.96", "O 1.32 4.78 22.17", "Zr 2.39 6.77 22.33", "O 1.67 1.94 22.91", "O 4.28 3.08 23.23", "Zr 4.99 5.02 23.81", "O 3.93 0.24 23.97", "O 1.26 6.55 24.17", "Zr 0.20 1.76 24.33", "O 0.91 3.70 24.92", "O 3.52 4.84 25.24", "Zr 2.81 0.01 25.81", "O 3.87 2.00 25.97", "O 1.32 1.53 26.18", "Zr 2.38 3.52 26.35", "O 1.65 5.46 26.89", "O 4.24 6.62 27.28", "Zr 4.99 1.77 27.82", "O 3.92 3.76 27.97", "O 1.26 3.31 28.22", "Zr 0.20 5.30 28.34", "O 0.94 0.44 28.87", "O 3.52 1.65 29.26", "Zr 2.75 3.52 29.83", "O 3.88 5.36 30.00", "O 1.31 5.11 30.18", "Zr 2.41 0.27 30.41", "O 1.53 2.13 30.83", "O 4.15 0.56 31.56", "O 3.85 3.42 31.79", "Zr 5.00 5.37 31.82"]}, "run_times": ["search for the boundary's low forms, on the learned potential NEP89 (in LAMMPS) and the learned potential PET-MAD, 4 runs: 1,004 to 1,594 s each on 16 vCPUs (AMD EPYC, Intel Xeon).", "r²SCAN relaxation of the bulk, in our DFT code (12 atoms): 24 s on 16 vCPUs (AMD EPYC).", "r²SCAN relaxation of one form of the boundary, with single points of it and of the perfect crystal, in our DFT code (96 atoms): 58 s on 16 vCPUs (AMD EPYC).", "r²SCAN single points of the bicrystal and the perfect crystal, in our DFT code (96 atoms): 309 s on 16 vCPUs (Intel Xeon).", "search for the weakest cut, on the learned potential PET-MAD, 3 runs (96 to 384 atoms): 234 to 633 s each on 16 vCPUs (AMD EPYC, Intel Xeon).", "r²SCAN relaxation and single point of the cleaved cell, in our DFT code, 3 runs (48 to 96 atoms): 72 to 625 s each on 16 vCPUs (AMD EPYC, Intel Xeon).", "r²SCAN relaxation and single point of the cleaved cell, in our DFT code, 2 runs (192 to 384 atoms): 35 to 60 s each on one H100.", "HSE06 relaxation of the bulk, in our DFT code (12 atoms): 101 s on 16 vCPUs (AMD EPYC).", "HSE06 single points of the bicrystal and the perfect crystal, in our DFT code (96 atoms): 48 s on one H100.", "HSE06 single point of the cleaved cell, in our DFT code (192 atoms): 84 s on one H100.", "PBEsol relaxation of the bulk, in our DFT code (12 atoms): 20 s on 16 vCPUs (AMD EPYC).", "PBEsol single points of the bicrystal and the perfect crystal, in our DFT code (96 atoms): 62 s on 16 vCPUs (AMD EPYC).", "PBEsol single point of the cleaved cell, in our DFT code (192 atoms): 22 s on one H100.", "search for the perfect crystal's weakest flat cut, on the learned potential PET-MAD (48 atoms): 96 s on 8 vCPUs (AMD EPYC)."]}